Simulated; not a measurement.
{"formula": "Ta2Te2Se", "space_group": "C2/m", "property": "electric field gradients and quadrupole couplings", "method": {"name": "r²SCAN+rVV10", "program": "dft", "known_error": "In our tests on 74 crystals, 83 quadrupole couplings of various elements lay typically 10% from the measured ones, and within 25% four times in five, though small ones can be far off."}, "notes": ["The gradients are for atoms at rest. Vzz is the tensor's principal value of largest size. A coupling is the size of eQVzz/h, for the isotope's tabulated quadrupole moment Q (Stone, IAEA, INDC(NDS)-0833, 2021). A site's number counts its element's sites in the structure's order.", "Spin–orbit coupling is left out, which can move the gradients at and beside Ta and Te. In our tests it moved some heavy elements' by next to nothing, and Bi's in Bi₂Se₃ by over half."], "caution": "Some of these results are doubtful; see the notes after them.", "structure": {"cell": {"a": 15.159, "b": 3.311, "c": 11.813, "beta": 121.73}, "sites": [["Ta", "4i", 0.0791, 0, 0.1381], ["Ta", "4i", 0.2745, 0, 0.6131], ["Te", "4i", 0.0708, 0, 0.3722], ["Te", "4i", 0.2962, 0, 0.2592], ["Se", "4i", 0.4144, 0, 0.0381]], "relaxed_in": "r²SCAN+rVV10", "starting_structure": "a calculated one from the Open Quantum Materials Database"}, "values": {"sites": {"Ta1": {"Vzz_1e21_V_per_m2": 18.8, "asymmetry": 0.73, "Vzz_axis": "at 58° to its shortest bond (to Se)", "isotope": "181Ta", "quadrupole_coupling_size_MHz": 1439, "highest_NQR_line_MHz": 291}, "Ta2": {"Vzz_1e21_V_per_m2": -20.1, "asymmetry": 0.46, "Vzz_axis": "at 53° to its shortest bond (to Te)", "isotope": "181Ta", "quadrupole_coupling_size_MHz": 1541, "highest_NQR_line_MHz": 323}, "Te1": {"Vzz_1e21_V_per_m2": 14.1, "asymmetry": 0.34}, "Te2": {"Vzz_1e21_V_per_m2": 24.5, "asymmetry": 0.15}, "Se": {"Vzz_1e21_V_per_m2": -9.51, "asymmetry": 0.67}}}, "ground_state": {"method": "r²SCAN+rVV10", "program": "dft", "energy_above_hull_meV_per_atom": 45, "magnetic_order": "none"}, "notes_on_the_results": {"notes": ["By Löwdin's projections, Ta1's d orbitals hold 4.04 electrons, and dxy + dx²−y² − (dxz + dyz)/2 − dz² is +0.17, with z along the axis of Vzz; Ta2's d orbitals hold 4.20 electrons, and dxy + dx²−y² − (dxz + dyz)/2 − dz² is −0.07, with z along the axis of Vzz. These counts move charge from anions to cations, so they compare only between sites with like neighbours, and to about 0.03 electron. A positive imbalance makes Vzz more positive, but uneven p orbitals, which aren't counted, often outweigh it.", "At Te1, Te2 and Se, a coarser mesh of k-points may change the gradient by up to a quarter, or by 0.04 × 10²¹ V/m² where it is small.", "The remaining notes are on the crystal's structure and ground state.", "The crystal lies 45 meV per atom above another structure of this formula, one from OQMD in space group C2/m too but with its atoms arranged differently."]}, "run_times": {"this_property": ["r²SCAN+rVV10 single point with electric field gradients, 2 runs (10 atoms): 39 s (800 k-points) and 93 s (1,701 k-points) on 16 vCPUs (Intel Xeon).", "r²SCAN+rVV10 single point (10 atoms, 400 k-points): 32 s on 16 vCPUs (Intel Xeon).", "Together these used 44 vCPU-minutes."]}}